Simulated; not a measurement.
{"formula": "Rh3In3Sn", "space_group": "R-3m", "property": "plasma frequency and Fermi velocity", "method": {"name": "r²SCAN", "program": "The DFT code and BoltzTraP2 26.3.1", "known_error": "In our tests on 28 metals, its plasma frequencies missed the measured ones by 13% in the median and were mostly too high, most of all in the magnets Fe and FeSn, at 1.7 and 2.6 times the measured."}, "notes": ["BoltzTraP2 interpolated the bands from 1313 irreducible k-points. The sums over the Fermi surface are at 300 K, without spin–orbit coupling. The plasma frequency is Drude's, unscreened. All electrons are taken to have one mean free path λ, which isn't calculated. Correlations that make electrons heavier are left out."], "values": {"plasma_frequency_eV": 4.52, "rms_fermi_velocity_1e5_m_per_s": 5.61, "resistivity_times_mean_free_path_1e-16_ohm_m2": 14.3, "lowest_plasma_frequency_eV": 4.33, "highest_plasma_frequency_eV": 4.61, "resistivity_times_mean_free_path_along_best_axis_1e-16_ohm_m2": 13.8, "resistivity_times_mean_free_path_along_worst_axis_1e-16_ohm_m2": 15.4}, "structure": {"cell": {"a": 8.975, "c": 5.567}, "sites": [["Rh", "9d", 0.5, 0, 0.5], ["In", "9e", 0.5, 0, 0], ["Sn", "3a", 0, 0, 0]], "relaxed_in": "r²SCAN", "starting_structure": "a calculated one from the Alexandria database"}, "ground_state": {"method": "r²SCAN", "program": "dft", "energy_above_hull_meV_per_atom": 73, "magnetic_order": "none"}, "notes_on_the_results": {"notes": ["The plasma frequency is 4.61 eV in the ab plane and 4.33 along c, with a root mean square of 4.52. On their own k-mesh, these sums have 0.46 states per eV and atom at the Fermi level.", "The resistivity times λ is 13.8 × 10⁻¹⁶ Ω m² in the ab plane and 15.4 along c, with a harmonic mean of 14.3."]}, "run_times": {"this_property": ["r²SCAN single point with band energies, 2 runs (7 atoms, 7×7×7 k-mesh): 13 s (bands at 85 k-points) and 20 s (bands at 189 k-points) on 4 vCPUs (Intel Xeon).", "r²SCAN single point with band energies, 5 runs (7 atoms, 7×7×7 k-mesh): from 8 s (bands at 320 k-points) to 22 s (bands at 1,313 k-points) on 16 vCPUs, summing to 72 s.", "BoltzTraP2, band interpolation and Boltzmann transport, 4 runs (7 atoms, 4 bands): from 8 s (85 irreducible k-points) to 14 s (1,313 irreducible k-points) on 4 vCPUs (Intel Xeon), summing to 38 s.", "Together these used 24 vCPU-minutes."]}}